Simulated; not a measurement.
{"formula": "K2WO4", "space_group": "C2/m", "property": "relaxed structure and ground state", "method": {"name": "vdW-DF2", "program": "VASP 6.6.1", "in_general": "The crystal is relaxed with density functional theory in VASP, a plane-wave PAW code, using vdW-DF2, a nonlocal van der Waals functional, with spin. DFT starts from a learned potential's guess (PET-MAD or PET-OMat) where that lies near the starting structure, and from the starting structure too where the guess goes far. A few collinear magnetic orders are tried wherever a moment survives, and the relaxation keeps the starting symmetry unless such an order lowers it. All this is at 0 K, for perfectly ordered crystals, without zero-point energy, spin–orbit coupling or a Hubbard U. VASP gives the energies, forces and stresses, and our own optimiser moves the atoms and the cell, with the stress corrected for the finite cutoff."}, "structure": {"cell": {"a": 12.547, "b": 6.213, "c": 7.669, "beta": 116.01}, "sites": [["K", "4i", 0.0074, 0, 0.2329], ["K", "4i", 0.3463, 0, 0.2526], ["W", "4i", 0.3224, 0, 0.7711], ["O", "4i", 0.1636, 0, 0.6138], ["O", "4i", 0.4106, 0, 0.6355], ["O", "8j", 0.1433, 0.2617, 0.0768]], "relaxed_in": "vdW-DF2", "starting_structure": "a measured one from the Crystallography Open Database", "before_relaxation": {"space_group": "C2/m", "cell": {"a": 12.39, "b": 6.105, "c": 7.56, "beta": 115.96}, "sites": [["K", "4i", 0.01, 0, 0.235], ["K", "4i", 0.346, 0, 0.259], ["W", "4i", 0.3245, 0, 0.7725], ["O", "4i", 0.164, 0, 0.623], ["O", "4i", 0.416, 0, 0.649], ["O", "8j", 0.141, 0.261, 0.074]]}}, "values": {"volume_Å3_per_atom": 19.19, "density_g_per_cm3": 4.03, "formation_energy_eV_per_atom": -2.56, "band_gap_eV": 4.29, "least_direct_gap_eV": 4.47, "magnetic_order": "none"}, "measured": ["Measured at an unlisted temperature: a = 12.390 Å, b = 6.105 Å, c = 7.560 Å and β = 115.96° (Koster et al., Acta Crystallographica B 25, 1704, 1969; COD 2107025). The relaxed volume is 4.5% larger. In the measured cell, the relaxed fractional coordinates put every atom within 0.10 Å of its measured place."], "notes_on_the_results": {"notes": ["Relaxed K₂WO₄: space group C2/m, 14 atoms in the primitive cell, 19.19 Å³ per atom, 4.03 g/cm³", "Neighbours: K1 has 8 O at 2.71 to 3.29 Å. K2 has 8 O at 2.68 to 3.29 Å. W has 4 O at 1.82 Å [WO₄ tetrahedron]. O1 has 1 W at 1.82 Å and 4 K (1 at 2.71, 1 at 2.86 and 2 at 3.29 Å). O2 has 1 W at 1.82 Å and 4 K (1 at 2.68, 1 at 2.78 and 2 at 3.29 Å). O3 has 1 W at 1.82 Å and 4 K at 2.81 to 2.98 Å. The shortest K–K distance is 3.49 Å and K–W 3.57 Å.", "Formation energy: −2.560 eV per atom, from bcc K (space group Im-3m), bcc W (space group Im-3m) and O₂ molecules.", "Magnetism: no moments survive from a start with parallel spins.", "Band gap (vdW-DF2): 4.29 eV, indirect, from the zone-boundary point k = (1, 0, −0.5) to Γ. The least direct gap is 4.47 eV, at Γ. Here k is in the reciprocal axes of the conventional cell."]}, "run_times": {"this_calculation": ["VASP, vdW-DF2 single point, 2 runs (14 atoms): 1.8 min (72 k-points) and 2.3 min (3×3×3 k-mesh, spin-polarised, light settings) on 16 vCPUs.", "The learned potential PET-OMat, finite-difference Hessian to precondition DFT's relaxation (14 atoms): 12 s on 4 vCPUs (AMD EPYC).", "VASP, vdW-DF2 relaxation (14 atoms, 3×3×3 k-mesh, 5 steps): 3.6 min on 16 vCPUs (AMD EPYC).", "VASP, vdW-DF2 single point with band energies (14 atoms, 36 k-points, bands at 99 k-points): 3.6 min on 16 vCPUs (AMD EPYC).", "Together these used 3.0 vCPU-hours."]}}